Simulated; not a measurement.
{"material": "amorphous MgSnO₃ on Ge", "family": "amorphous insulators on silicon, germanium and other cubic channels", "design": {"channel": "Ge", "host": "Sn", "guest": "Mg", "share": 0.5, "nitrogen": 0}, "what": "one periodic stack of amorphous MgSnO₃ and Ge(001), with two interfaces", "formula": "Mg29Sn29Ge88O103", "method": "A stack is periodic, with two abrupt interfaces on Ge(001), and has no native oxide, interlayer, hydrogen or fixed charge. The insulator has just enough extra anions to take the electrons of the faces' cut bonds. The insulator was melted and quenched between the faces by the learned potential PET-MAD, with every mass set to 25 u, under restraints that keep the channel whole, its back bonds free of anions, the anions apart and the film unpolarised. Then r²SCAN relaxed it for up to about eight steps at one k-point, with the channel's inner planes held, and lined up the two sides by the potentials at their atoms. The insulator's edges are medians over 6 cells of the glass alone, which PET-MAD quenched and r²SCAN relaxed. They are from PBE0 with 1/ε∞ of exact exchange, in one snapshot of PET-MAD's zero-point and 300 K vibrations. The channel's edges are HSE06's at r²SCAN's lattice, with the valence edge raised as spin–orbit coupling raises r²SCAN's. The code is our DFT code, but for the channel's lattice and spin–orbit shift and the glass's ε∞, which are VASP's.", "check_against_measurements": {"summary": "This method failed its check, against internal photoemission from one group on 12 channels and photoemission from seven groups on silicon. Between channels, a change in the insulator's conduction edge over the channel's valence edge was 0.68 eV off (root mean square), where 0.5 was allowed and predicting no change gives 0.70. A change of insulator was 0.69 eV off for electrons, against 0.64, and 0.87 for holes, against 0.92. Without silica, both were about twice as far off as predicting no change. Against internal photoemission, the conduction edges of insulators other than silica lay 0.5 eV too low on silicon, on average, and 0.5 eV too high on germanium. Barriers for holes were 0.7 eV too high on average, and Al₂O₃'s and HfO₂'s on silicon 0.9 to 2.3 eV too high. Nine of the alloy channels weren't compared, SiGe among them. The channel's gap, which the barrier for electrons subtracts, is unchecked, as are the density, the permittivity and the bonds.", "properties": {}}, "caveats": ["The potential feels no long-range field, and it sets where the ions near the interface end up, and so the interface's dipole. Melting eight pairs again in r²SCAN moved their mean barriers by up to 0.7 eV, and the standard errors leave that out.", "A stack has a gap if r²SCAN gives it over 0.3 eV at its one k-point. The others are averaged in, and the mean is unsound if they are the majority.", "By our own rule, a cell is partly crystallised if its cations' strongest Bragg peak is over half a perfect crystal's. Glassy ones have 0.15 to 0.4 of it, and some lie between.", "The hybrid's gaps of these glasses can miss those of real films by about 2 eV either way. Silica's is 9.9 eV against a measured 8.9 (Afanas'ev and Stesmans, 2000)."], "this_stack": {"electron_barrier_ev": null, "hole_barrier_ev": null, "r2scan_gap_at_one_k_point_ev": 0.146}, "mean_of_all_stacks": {"electron_barrier_ev": null, "hole_barrier_ev": null, "percent_with_a_gap": 30.0}, "partly_crystallised": false, "strongest_bragg_peak_of_the_cations": 0.189, "mean_atom_of_the_channel_faces": {"bonds_to_insulator_anions": 2.25, "bonds_to_insulator_cations": 0.125, "bonds_along_the_face": 0.0, "share_with_under_four_bonds": 0.0}, "largest_force_left_ev_angstrom": 0.063, "quench_ps": 14.4, "structure_from_learned_potential": {"lattice_angstrom": [[11.361, 0.0, 0.0], [0.0, 11.361, 0.0], [0.0, 0.0, 32.185]], "sites_fractional": [["Ge", 0.9771, 0.9748, 0.4369], ["Ge", 0.2769, 0.262, 0.4461], ["Ge", 0.0249, 0.5062, 0.4457], ["Ge", 0.2365, 0.7125, 0.4421], ["Ge", 0.5162, 0.0163, 0.4432], ["Ge", 0.7337, 0.2231, 0.4472], ["Ge", 0.4893, 0.4722, 0.4453], ["Ge", 0.7532, 0.7516, 0.4432], ["Ge", 0.132, 0.3703, 0.4001], ["Ge", 0.3793, 0.1272, 0.398], ["Ge", 0.1307, 0.8652, 0.3992], ["Ge", 0.3762, 0.6066, 0.3979], ["Ge", 0.626, 0.364, 0.4002], ["Ge", 0.8706, 0.1247, 0.3975], ["Ge", 0.6168, 0.8662, 0.3991], ["Ge", 0.8773, 0.6137, 0.4012], ["Ge", 0.0009, 0.2496, 0.3554], ["Ge", 0.2509, 0.9988, 0.3554], ["Ge", 0.9974, 0.7456, 0.355], ["Ge", 0.2479, 0.4936, 0.3529], ["Ge", 0.5018, 0.2492, 0.3531], ["Ge", 0.7447, 0.9963, 0.3543], ["Ge", 0.4934, 0.7435, 0.3547], ["Ge", 0.7487, 0.495, 0.3561], ["Ge", 0.125, 0.125, 0.3089], ["Ge", 0.375, 0.375, 0.3089], ["Ge", 0.125, 0.625, 0.3089], ["Ge", 0.375, 0.875, 0.3089], ["Ge", 0.625, 0.125, 0.3089], ["Ge", 0.875, 0.375, 0.3089], ["Ge", 0.625, 0.625, 0.3089], ["Ge", 0.875, 0.875, 0.3089], ["Ge", 0.0, 0.0, 0.2647], ["Ge", 0.25, 0.25, 0.2647], ["Ge", 0.0, 0.5, 0.2647], ["Ge", 0.25, 0.75, 0.2647], ["Ge", 0.5, 0.0, 0.2647], ["Ge", 0.75, 0.25, 0.2647], ["Ge", 0.5, 0.5, 0.2647], ["Ge", 0.75, 0.75, 0.2647], ["Ge", 0.125, 0.375, 0.2206], ["Ge", 0.375, 0.125, 0.2206], ["Ge", 0.125, 0.875, 0.2206], ["Ge", 0.375, 0.625, 0.2206], ["Ge", 0.625, 0.375, 0.2206], ["Ge", 0.875, 0.125, 0.2206], ["Ge", 0.625, 0.875, 0.2206], ["Ge", 0.875, 0.625, 0.2206], ["Ge", 0.0, 0.25, 0.1765], ["Ge", 0.25, 0.0, 0.1765], ["Ge", 0.0, 0.75, 0.1765], ["Ge", 0.25, 0.5, 0.1765], ["Ge", 0.5, 0.25, 0.1765], ["Ge", 0.75, 0.0, 0.1765], ["Ge", 0.5, 0.75, 0.1765], ["Ge", 0.75, 0.5, 0.1765], ["Ge", 0.125, 0.125, 0.1324], ["Ge", 0.375, 0.375, 0.1324], ["Ge", 0.125, 0.625, 0.1324], ["Ge", 0.375, 0.875, 0.1324], ["Ge", 0.625, 0.125, 0.1324], ["Ge", 0.875, 0.375, 0.1324], ["Ge", 0.625, 0.625, 0.1324], ["Ge", 0.875, 0.875, 0.1324], ["Ge", 0.9953, 0.0083, 0.0844], ["Ge", 0.2474, 0.2528, 0.0865], ["Ge", 0.9992, 0.4996, 0.0891], ["Ge", 0.243, 0.7594, 0.0898], ["Ge", 0.4963, 0.0059, 0.0861], ["Ge", 0.7501, 0.257, 0.0845], ["Ge", 0.4991, 0.5048, 0.0855], ["Ge", 0.7501, 0.7535, 0.0873], ["Ge", 0.108, 0.3679, 0.0434], ["Ge", 0.3705, 0.1321, 0.0392], ["Ge", 0.1447, 0.897, 0.0421], ["Ge", 0.3624, 0.6342, 0.0471], ["Ge", 0.636, 0.3993, 0.0374], ["Ge", 0.8696, 0.1339, 0.0368], ["Ge", 0.6236, 0.8777, 0.0436], ["Ge", 0.8883, 0.6366, 0.0454], ["Ge", 0.0269, 0.2358, 0.9817], ["Ge", 0.274, 0.9984, 0.9828], ["Ge", 0.0354, 0.745, 0.0033], ["Ge", 0.2213, 0.5204, 0.0053], ["Ge", 0.5135, 0.2591, 0.9963], ["Ge", 0.7112, 0.0123, 0.99], ["Ge", 0.4741, 0.7699, 0.0023], ["Ge", 0.7818, 0.5285, 0.9924], ["O", 0.5085, 0.4657, 0.6759], ["O", 0.3357, 0.5494, 0.721], ["O", 0.9917, 0.6037, 0.6247], ["O", 0.9247, 0.4659, 0.7173], ["Mg", 0.6788, 0.3204, 0.7607], ["Mg", 0.4244, 0.788, 0.7577], ["Sn", 0.858, 0.7206, 0.9137], ["O", 0.7714, 0.9348, 0.7205], ["Mg", 0.0078, 0.9872, 0.948], ["Sn", 0.2027, 0.0051, 0.6058], ["O", 0.9451, 0.3313, 0.6511], ["Sn", 0.6149, 0.0068, 0.7419], ["O", 0.2357, 0.632, 0.8126], ["O", 0.6007, 0.1329, 0.9805], ["O", 0.1266, 0.4719, 0.8666], ["Mg", 0.3891, 0.141, 0.5274], ["O", 0.1796, 0.2376, 0.8816], ["O", 0.6909, 0.1448, 0.7684], ["Sn", 0.1966, 0.3568, 0.8276], ["O", 0.1441, 0.1405, 0.6435], ["O", 0.8373, 0.018, 0.9539], ["O", 0.8564, 0.8011, 0.6339], ["Sn", 0.123, 0.11, 0.7676], ["Mg", 0.6951, 0.7847, 0.8326], ["O", 0.6127, 0.2796, 0.6229], ["Sn", 0.7792, 0.4608, 0.8455], ["O", 0.4286, 0.6727, 0.6375], ["Mg", 0.6481, 0.8731, 0.5802], ["O", 0.8533, 0.6944, 0.7094], ["O", 0.7077, 0.3392, 0.6975], ["Mg", 0.1244, 0.0772, 0.5187], ["O", 0.7752, 0.9817, 0.5582], ["O", 0.3006, 0.0223, 0.8441], ["O", 0.3086, 0.4676, 0.9639], ["O", 0.1384, 0.6414, 0.9778], ["Sn", 0.9155, 0.8033, 0.7525], ["O", 0.856, 0.0914, 0.8503], ["O", 0.4446, 0.995, 0.4935], ["O", 0.6379, 0.1013, 0.4614], ["O", 0.3643, 0.8255, 0.8147], ["Sn", 0.425, 0.2425, 0.798], ["O", 0.7603, 0.5161, 0.6386], ["Sn", 0.8592, 0.6553, 0.5882], ["O", 0.896, 0.3645, 0.8799], ["Sn", 0.3704, 0.8626, 0.5267], ["O", 0.9318, 0.7954, 0.5569], ["O", 0.3303, 0.7469, 0.4849], ["O", 0.0399, 0.0569, 0.5724], ["O", 0.5454, 0.7487, 0.8693], ["O", 0.0385, 0.2577, 0.8147], ["O", 0.5939, 0.8916, 0.7933], ["O", 0.1927, 0.9247, 0.9379], ["Mg", 0.8542, 0.8822, 0.5119], ["O", 0.4926, 0.8815, 0.7136], ["O", 0.0511, 0.7058, 0.7785], ["Mg", 0.5089, 0.8487, 0.9203], ["O", 0.4676, 0.2988, 0.9413], ["O", 0.7564, 0.6346, 0.866], ["Sn", 0.5928, 0.5937, 0.6281], ["Mg", 0.7873, 0.313, 0.9279], ["O", 0.5752, 0.5043, 0.574], ["O", 0.8722, 0.4329, 0.964], ["O", 0.3182, 0.9437, 0.6532], ["O", 0.3652, 0.4011, 0.6001], ["O", 0.1124, 0.3452, 0.9546], ["O", 0.2468, 0.176, 0.4909], ["Sn", 0.5141, 0.3438, 0.5774], ["Mg", 0.8773, 0.3784, 0.5296], ["O", 0.7458, 0.6453, 0.9538], ["O", 0.8636, 0.8678, 0.4495], ["Mg", 0.3647, 0.0845, 0.6931], ["O", 0.4633, 0.5292, 0.8858], ["O", 0.2266, 0.0452, 0.7254], ["O", 0.4589, 0.0784, 0.7798], ["O", 0.6789, 0.1897, 0.905], ["Mg", 0.003, 0.7463, 0.664], ["Mg", 0.96, 0.9247, 0.8432], ["O", 0.6221, 0.8937, 0.6392], ["O", 0.1127, 0.1023, 0.9774], ["O", 0.3324, 0.109, 0.9397], ["Sn", 0.7386, 0.0257, 0.8993], ["O", 0.0829, 0.794, 0.8576], ["Sn", 0.0375, 0.4756, 0.664], ["Mg", 0.6163, 0.613, 0.9083], ["Mg", 0.3731, 0.5942, 0.9329], ["Sn", 0.1925, 0.621, 0.748], ["O", 0.0455, 0.036, 0.8878], ["O", 0.5395, 0.1105, 0.6978], ["O", 0.3134, 0.1368, 0.5834], ["O", 0.9639, 0.1491, 0.7444], ["O", 0.1106, 0.3011, 0.581], ["O", 0.8222, 0.3299, 0.7942], ["O", 0.9806, 0.8064, 0.9533], ["Mg", 0.7332, 0.8126, 0.6773], ["O", 0.4764, 0.6376, 0.7862], ["O", 0.5055, 0.6916, 0.9546], ["O", 0.4729, 0.8589, 0.5746], ["Sn", 0.3973, 0.6648, 0.8439], ["Mg", 0.7756, 0.3369, 0.6348], ["Sn", 0.9258, 0.9332, 0.5989], ["O", 0.994, 0.6187, 0.9007], ["O", 0.0747, 0.9707, 0.7987], ["Sn", 0.9849, 0.2051, 0.8747], ["Sn", 0.4631, 0.9656, 0.8285], ["O", 0.5439, 0.2135, 0.5398], ["O", 0.8222, 0.5347, 0.5464], ["O", 0.0905, 0.8835, 0.6301], ["Mg", 0.9093, 0.0362, 0.6993], ["O", 0.4996, 0.33, 0.7488], ["O", 0.7238, 0.7502, 0.4969], ["Sn", 0.0641, 0.624, 0.839], ["O", 0.922, 0.5318, 0.8136], ["Mg", 0.1488, 0.7613, 0.9157], ["O", 0.2998, 0.7025, 0.8954], ["Mg", 0.277, 0.3065, 0.9393], ["Sn", 0.5414, 0.2822, 0.6804], ["Sn", 0.4638, 0.8428, 0.6514], ["O", 0.2278, 0.9448, 0.545], ["O", 0.9959, 0.0066, 0.4893], ["O", 0.401, 0.8897, 0.974], ["O", 0.3666, 0.3992, 0.8209], ["O", 0.3858, 0.3638, 0.466], ["Sn", 0.5338, 0.367, 0.8799], ["O", 0.7791, 0.2588, 0.4971], ["Sn", 0.2497, 0.2772, 0.6202], ["Mg", 0.1886, 0.838, 0.8043], ["O", 0.8457, 0.8359, 0.8053], ["Mg", 0.8437, 0.1521, 0.7916], ["O", 0.4608, 0.2163, 0.8604], ["O", 0.897, 0.0697, 0.6396], ["O", 0.6809, 0.701, 0.5847], ["Mg", 0.1831, 0.898, 0.6991], ["O", 0.0088, 0.8853, 0.709], ["O", 0.2536, 0.7878, 0.7408], ["O", 0.8405, 0.2615, 0.5784], ["Mg", 0.5093, 0.1331, 0.9183], ["O", 0.1062, 0.6228, 0.6937], ["O", 0.2489, 0.2243, 0.7874], ["O", 0.6353, 0.6658, 0.6839], ["O", 0.8105, 0.8662, 0.8819], ["O", 0.1334, 0.4492, 0.7728], ["Mg", 0.6657, 0.5992, 0.5281], ["O", 0.548, 0.9911, 0.8814], ["O", 0.67, 0.5097, 0.7541], ["O", 0.6785, 0.4391, 0.9056], ["Mg", 0.0131, 0.4526, 0.9202], ["Sn", 0.9894, 0.204, 0.6095], ["O", 0.1982, 0.4177, 0.6574], ["O", 0.9334, 0.211, 0.9354], ["Sn", 0.2196, 0.0601, 0.8943], ["O", 0.624, 0.3914, 0.8261], ["O", 0.5675, 0.5373, 0.484], ["Mg", 0.3422, 0.5162, 0.6583], ["Sn", 0.7603, 0.5379, 0.7021], ["O", 0.6436, 0.9315, 0.9465], ["O", 0.9813, 0.4185, 0.485], ["Sn", 0.9664, 0.3987, 0.7727], ["Mg", 0.7272, 0.1575, 0.5454], ["O", 0.1252, 0.6204, 0.4631], ["Sn", 0.4951, 0.5128, 0.7426], ["O", 0.3718, 0.2407, 0.667]]}, "structure_after_r2scan": {"lattice_angstrom": [[11.361, 0.0, 0.0], [0.0, 11.361, 0.0], [0.0, 0.0, 32.185]], "sites_fractional": [["Ge", 0.9751, 0.9723, 0.4365], ["Ge", 0.2733, 0.2589, 0.4445], ["Ge", 0.0238, 0.5061, 0.4451], ["Ge", 0.2333, 0.7118, 0.4411], ["Ge", 0.5158, 0.0146, 0.4425], ["Ge", 0.7324, 0.2194, 0.4458], ["Ge", 0.4853, 0.467, 0.4451], ["Ge", 0.7526, 0.7506, 0.4417], ["Ge", 0.1295, 0.3704, 0.4], ["Ge", 0.3786, 0.1256, 0.3976], ["Ge", 0.1295, 0.8656, 0.3993], ["Ge", 0.3751, 0.6056, 0.3986], ["Ge", 0.6245, 0.3631, 0.4005], ["Ge", 0.8714, 0.1227, 0.3973], ["Ge", 0.615, 0.864, 0.399], ["Ge", 0.876, 0.6122, 0.4012], ["Ge", 0.0003, 0.2492, 0.3545], ["Ge", 0.2501, 0.9975, 0.3545], ["Ge", 0.9964, 0.7447, 0.3547], ["Ge", 0.2475, 0.4928, 0.3526], ["Ge", 0.5015, 0.2486, 0.3526], ["Ge", 0.7437, 0.9955, 0.354], ["Ge", 0.4918, 0.7421, 0.354], ["Ge", 0.7479, 0.4944, 0.3552], ["Ge", 0.125, 0.125, 0.3089], ["Ge", 0.375, 0.375, 0.3089], ["Ge", 0.125, 0.625, 0.3089], ["Ge", 0.375, 0.875, 0.3089], ["Ge", 0.625, 0.125, 0.3089], ["Ge", 0.875, 0.375, 0.3089], ["Ge", 0.625, 0.625, 0.3089], ["Ge", 0.875, 0.875, 0.3089], ["Ge", 0.0, 0.0, 0.2647], ["Ge", 0.25, 0.25, 0.2647], ["Ge", 0.0, 0.5, 0.2647], ["Ge", 0.25, 0.75, 0.2647], ["Ge", 0.5, 0.0, 0.2647], ["Ge", 0.75, 0.25, 0.2647], ["Ge", 0.5, 0.5, 0.2647], ["Ge", 0.75, 0.75, 0.2647], ["Ge", 0.125, 0.375, 0.2206], ["Ge", 0.375, 0.125, 0.2206], ["Ge", 0.125, 0.875, 0.2206], ["Ge", 0.375, 0.625, 0.2206], ["Ge", 0.625, 0.375, 0.2206], ["Ge", 0.875, 0.125, 0.2206], ["Ge", 0.625, 0.875, 0.2206], ["Ge", 0.875, 0.625, 0.2206], ["Ge", 0.0, 0.25, 0.1765], ["Ge", 0.25, 0.0, 0.1765], ["Ge", 0.0, 0.75, 0.1765], ["Ge", 0.25, 0.5, 0.1765], ["Ge", 0.5, 0.25, 0.1765], ["Ge", 0.75, 0.0, 0.1765], ["Ge", 0.5, 0.75, 0.1765], ["Ge", 0.75, 0.5, 0.1765], ["Ge", 0.125, 0.125, 0.1324], ["Ge", 0.375, 0.375, 0.1324], ["Ge", 0.125, 0.625, 0.1324], ["Ge", 0.375, 0.875, 0.1324], ["Ge", 0.625, 0.125, 0.1324], ["Ge", 0.875, 0.375, 0.1324], ["Ge", 0.625, 0.625, 0.1324], ["Ge", 0.875, 0.875, 0.1324], ["Ge", 0.9957, 0.0073, 0.0851], ["Ge", 0.2515, 0.2511, 0.0857], ["Ge", 0.0011, 0.4968, 0.0895], ["Ge", 0.2432, 0.7575, 0.0895], ["Ge", 0.498, 0.002, 0.0857], ["Ge", 0.7494, 0.2589, 0.0842], ["Ge", 0.4964, 0.507, 0.0873], ["Ge", 0.7482, 0.7555, 0.087], ["Ge", 0.1056, 0.3613, 0.0433], ["Ge", 0.3753, 0.1252, 0.0368], ["Ge", 0.1369, 0.89, 0.0415], ["Ge", 0.3589, 0.6277, 0.0467], ["Ge", 0.629, 0.4042, 0.0387], ["Ge", 0.8682, 0.1298, 0.0376], ["Ge", 0.6225, 0.8767, 0.0401], ["Ge", 0.8842, 0.6315, 0.0464], ["Ge", 0.0153, 0.2243, 0.9842], ["Ge", 0.2639, 0.9876, 0.9841], ["Ge", 0.0289, 0.7359, 0.0034], ["Ge", 0.2167, 0.5128, 0.006], ["Ge", 0.5228, 0.2584, 0.9966], ["Ge", 0.7114, 0.0281, 0.9911], ["Ge", 0.4686, 0.7629, 0.0026], ["Ge", 0.7775, 0.523, 0.9942], ["O", 0.4989, 0.4577, 0.677], ["O", 0.3246, 0.5411, 0.7212], ["O", 0.9823, 0.5968, 0.6251], ["O", 0.9134, 0.457, 0.7176], ["Mg", 0.668, 0.3088, 0.7604], ["Mg", 0.4153, 0.7744, 0.7563], ["Sn", 0.8479, 0.7114, 0.9138], ["O", 0.7611, 0.9271, 0.7206], ["Mg", 0.9942, 0.9783, 0.9484], ["Sn", 0.1959, 0.0003, 0.605], ["O", 0.937, 0.3239, 0.6512], ["Sn", 0.6031, 0.9973, 0.7411], ["O", 0.2232, 0.6208, 0.813], ["O", 0.6629, 0.1877, 0.9833], ["O", 0.1136, 0.4586, 0.8667], ["Mg", 0.3845, 0.1399, 0.5252], ["O", 0.166, 0.2236, 0.8815], ["O", 0.6796, 0.1333, 0.7687], ["Sn", 0.1818, 0.3429, 0.8278], ["O", 0.1383, 0.1362, 0.6426], ["O", 0.8193, 0.9915, 0.9508], ["O", 0.8497, 0.7954, 0.6339], ["Sn", 0.1105, 0.096, 0.7676], ["Mg", 0.6815, 0.7743, 0.8331], ["O", 0.6034, 0.2755, 0.6217], ["Sn", 0.7698, 0.4479, 0.8485], ["O", 0.4225, 0.6672, 0.6375], ["Mg", 0.6423, 0.8697, 0.5799], ["O", 0.8428, 0.6867, 0.7103], ["O", 0.6978, 0.3271, 0.6972], ["Mg", 0.1209, 0.0735, 0.518], ["O", 0.7709, 0.9763, 0.5581], ["O", 0.2844, 0.9986, 0.8452], ["O", 0.2986, 0.4553, 0.9637], ["O", 0.1328, 0.6342, 0.978], ["Sn", 0.9068, 0.7951, 0.7535], ["O", 0.8419, 0.0799, 0.8512], ["O", 0.4431, 0.9921, 0.4936], ["O", 0.6372, 0.0982, 0.4617], ["O", 0.3543, 0.8085, 0.8136], ["Sn", 0.4112, 0.2338, 0.7986], ["O", 0.751, 0.5084, 0.6395], ["Sn", 0.8537, 0.6511, 0.5875], ["O", 0.8835, 0.351, 0.8828], ["Sn", 0.3669, 0.8599, 0.5258], ["O", 0.9273, 0.7903, 0.5569], ["O", 0.3294, 0.7443, 0.4843], ["O", 0.0342, 0.051, 0.5723], ["O", 0.5325, 0.737, 0.8697], ["O", 0.0229, 0.2463, 0.816], ["O", 0.5796, 0.8788, 0.7911], ["O", 0.1826, 0.9135, 0.938], ["Mg", 0.8526, 0.8787, 0.511], ["O", 0.4804, 0.8727, 0.7121], ["O", 0.0383, 0.693, 0.7794], ["Mg", 0.4994, 0.8449, 0.921], ["O", 0.4631, 0.2832, 0.9424], ["O", 0.7454, 0.6231, 0.8668], ["Sn", 0.5866, 0.5894, 0.6278], ["Mg", 0.768, 0.2943, 0.9358], ["O", 0.5685, 0.5017, 0.5743], ["O", 0.8632, 0.423, 0.966], ["O", 0.3106, 0.9392, 0.652], ["O", 0.3593, 0.3959, 0.5995], ["O", 0.0984, 0.3285, 0.9533], ["O", 0.2419, 0.1718, 0.4895], ["Sn", 0.508, 0.3417, 0.5755], ["Mg", 0.8748, 0.3744, 0.5284], ["O", 0.7386, 0.6387, 0.9549], ["O", 0.86, 0.8676, 0.4491], ["Mg", 0.3525, 0.0787, 0.6927], ["O", 0.4558, 0.5121, 0.8863], ["O", 0.2147, 0.0355, 0.7249], ["O", 0.4461, 0.07, 0.7802], ["O", 0.6589, 0.1884, 0.8997], ["Mg", 0.9928, 0.7383, 0.6647], ["Mg", 0.9465, 0.9143, 0.844], ["O", 0.6158, 0.888, 0.6392], ["O", 0.1028, 0.0916, 0.9768], ["O", 0.3212, 0.0983, 0.9391], ["Sn", 0.7203, 0.0223, 0.898], ["O", 0.0681, 0.782, 0.8589], ["Sn", 0.0287, 0.4682, 0.6641], ["Mg", 0.6067, 0.6016, 0.9091], ["Mg", 0.3664, 0.5828, 0.9334], ["Sn", 0.1811, 0.6108, 0.7487], ["O", 0.0318, 0.0242, 0.8878], ["O", 0.5281, 0.1025, 0.6974], ["O", 0.3049, 0.1334, 0.5815], ["O", 0.9524, 0.1361, 0.7449], ["O", 0.1013, 0.2975, 0.5807], ["O", 0.8097, 0.3187, 0.7944], ["O", 0.9726, 0.7951, 0.9528], ["Mg", 0.7252, 0.8053, 0.6774], ["O", 0.4663, 0.6235, 0.7864], ["O", 0.4994, 0.6867, 0.9538], ["O", 0.4658, 0.8552, 0.5751], ["Sn", 0.3876, 0.6479, 0.8443], ["Mg", 0.7673, 0.33, 0.634], ["Sn", 0.9199, 0.9275, 0.5988], ["O", 0.9802, 0.605, 0.9011], ["O", 0.0603, 0.9558, 0.7983], ["Sn", 0.9712, 0.1944, 0.8771], ["Sn", 0.4479, 0.9508, 0.8265], ["O", 0.5392, 0.2109, 0.5387], ["O", 0.816, 0.5287, 0.5469], ["O", 0.0843, 0.8783, 0.6307], ["Mg", 0.8985, 0.0267, 0.6992], ["O", 0.4888, 0.3182, 0.7495], ["O", 0.7222, 0.7444, 0.4957], ["Sn", 0.0532, 0.6114, 0.8402], ["O", 0.9103, 0.5188, 0.8153], ["Mg", 0.1398, 0.7501, 0.9169], ["O", 0.2867, 0.6846, 0.8948], ["Mg", 0.2657, 0.2923, 0.9406], ["Sn", 0.5324, 0.2736, 0.6791], ["Sn", 0.4558, 0.8391, 0.6492], ["O", 0.223, 0.9387, 0.545], ["O", 0.9916, 0.0027, 0.4895], ["O", 0.3878, 0.8764, 0.9738], ["O", 0.3483, 0.3912, 0.8175], ["O", 0.3818, 0.3583, 0.4654], ["Sn", 0.5331, 0.3471, 0.8832], ["O", 0.7785, 0.2549, 0.4961], ["Sn", 0.2423, 0.2728, 0.6187], ["Mg", 0.1787, 0.8267, 0.8061], ["O", 0.8334, 0.8259, 0.806], ["Mg", 0.8322, 0.1418, 0.7923], ["O", 0.4405, 0.2092, 0.8608], ["O", 0.891, 0.0631, 0.6396], ["O", 0.6756, 0.697, 0.5848], ["Mg", 0.1738, 0.8882, 0.6982], ["O", 0.9991, 0.8756, 0.7094], ["O", 0.2419, 0.7774, 0.7407], ["O", 0.8341, 0.2559, 0.5781], ["Mg", 0.4926, 0.1157, 0.9169], ["O", 0.0952, 0.6138, 0.6943], ["O", 0.235, 0.2075, 0.7889], ["O", 0.6276, 0.659, 0.6839], ["O", 0.7835, 0.8538, 0.8832], ["O", 0.12, 0.4366, 0.7727], ["Mg", 0.6614, 0.5956, 0.5269], ["O", 0.5386, 0.978, 0.8775], ["O", 0.6588, 0.4983, 0.7539], ["O", 0.6714, 0.4292, 0.9088], ["Mg", 0.9993, 0.4408, 0.9223], ["Sn", 0.982, 0.1979, 0.609], ["O", 0.19, 0.4125, 0.6563], ["O", 0.9171, 0.1923, 0.9375], ["Sn", 0.2061, 0.0477, 0.8951], ["O", 0.6153, 0.3811, 0.8284], ["O", 0.5595, 0.5244, 0.4865], ["Mg", 0.3348, 0.5101, 0.658], ["Sn", 0.7498, 0.53, 0.7026], ["O", 0.6, 0.986, 0.9483], ["O", 0.9812, 0.4204, 0.4855], ["Sn", 0.9527, 0.3897, 0.7732], ["Mg", 0.7226, 0.1532, 0.5431], ["O", 0.1205, 0.6232, 0.4625], ["Sn", 0.4827, 0.4988, 0.7432], ["O", 0.3624, 0.2341, 0.6661]]}, "definitions": "The barrier for holes is the channel's valence edge less the insulator's, and that for electrons is the insulator's conduction edge less the channel's. By our own rule, the glass's valence edge passes over one filled level for every 20 anions, which in oxides usually puts it 0.2 to 0.7 eV under the highest, and with nitrogen can put it further. Its conduction edge passes over up to as many empty levels that are spread over fewer than ten atoms.", "notes_on_the_results": {"why_null": "Most of this design's stacks have no gap, so charge can cross their interfaces and pin the line-up. The mean barriers are left null, as are those of each stack with no gap."}, "run_times": ["r²SCAN and HSE06 on the channel's crystal in our DFT code (8 atoms): 44 s on 16 vCPUs (Intel Xeon).", "melt, quench and vibrations of the glass with PET-MAD, 6 runs (120 atoms): 2,056 to 3,907 s each on 4 vCPUs (AMD EPYC).", "r²SCAN relaxation of the glass in our DFT code, 6 runs (120 atoms): 142 to 683 s each on 16 vCPUs (AMD EPYC, Intel Xeon).", "levels of the glass in our DFT code, once with HSE06 and twice with dielectric-dependent PBE0, 6 runs (120 atoms): 348 to 706 s each on 16 vCPUs (AMD EPYC, Intel Xeon).", "melt and quench of the insulator on the channel with PET-MAD, 10 runs (249 atoms): 599 to 1,864 s each on 16 vCPUs (AMD EPYC, Intel Xeon).", "r²SCAN relaxation of the stack in our DFT code, 10 runs (249 atoms): 312 to 778 s each on 16 vCPUs (AMD EPYC, Intel Xeon)."]}